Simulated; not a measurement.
{"formula": "Ba4Mg3In2", "space_group": "C2/m", "property": "relaxed structure and formation energy", "method": {"name": "r²SCAN", "program": "dft", "known_error": "On alloys and other crystals with few anions or none in our tests, it missed measured formation enthalpies by 0.05 eV per atom and volumes by 1.5% on average. Its competing phases and elements may have used any of our builds. Put on one zero, their energies agreed within 0.13 meV per atom in nine of ten, but about one magnetic run in fifty ended in another state."}, "notes": ["A learned potential took the relaxation's first steps, and DFT finished it. No distortion of lower symmetry was looked for, except any that an order of spins or orbitals brings, so the crystal may be unstable against one.", "The hull is built from a list of measured and predicted phases of these elements, in the same method. Most of those were relaxed by a learned potential and then loosely by DFT, which in a few left the potential's cell as it was.", "The states at the Fermi level are averaged over about 0.1 eV.", "A label such as Ba1 counts that element's sites, in the structure's order.", "The formation energy is relative to bcc Ba, hcp Mg and tetragonal In.", "Our list of phases has no other structure of this formula, so none was compared."], "caution": "Some of these results are doubtful; see the notes after them.", "structure": {"cell": {"a": 18.167, "b": 4.94, "c": 8.188, "beta": 106.64}, "sites": [["Ba", "4i", 0.2313, 0, 0.189], ["Ba", "4i", 0.4167, 0, 0.6236], ["Mg", "2a", 0, 0, 0], ["Mg", "4i", 0.0818, 0, 0.7151], ["In", "4i", 0.4041, 0, 0.0535]], "relaxed_in": "r²SCAN", "before_relaxation": {"source": "a calculated one from the Alexandria database", "space_group": "C2/m", "cell": {"a": 18.613, "b": 4.89, "c": 8.142, "beta": 106.47}, "sites": [["Ba", "4i", 0.2317, 0, 0.2001], ["Ba", "4i", 0.4221, 0, 0.6275], ["Mg", "2a", 0, 0, 0], ["Mg", "4i", 0.0869, 0, 0.7176], ["In", "4i", 0.4002, 0, 0.0493]]}}, "values": {"formation_energy_eV_per_atom": -0.265, "energy_above_hull_meV_per_atom": 75, "cohesive_energy_eV_per_atom": 2.27, "band_gap_eV": 0.0, "states_at_fermi_level_per_eV_per_atom": 0.59, "unenhanced_sommerfeld_coefficient_mJ_per_K2_per_mol_of_atoms": 1.38, "density_g_per_cm3": 4.02, "volume_Å3_per_atom": 39.12, "magnetic_order": "ferromagnetic", "kind_of_order_is_decided_in_this_method": false, "net_moment_μB_per_formula_unit": 0.51, "dimensions_of_bonding": 3, "is_polar": false, "nearest_neighbours_Å": {"Mg–In": 3.08, "Mg–Mg": 3.1, "Ba–In": 3.56}, "neighbours": {"Ba1": "3 In (1 at 3.62 and 2 at 3.65 Å), 4 Mg (1 at 4.04, 1 at 4.05 and 2 at 4.09 Å) and 5 Ba (1 at 4.14, 2 at 4.17 and 2 at 4.25 Å)", "Ba2": "2 In at 3.56 and 3.59 Å, 6 Mg (2 at 3.72, 2 at 3.79 and 2 at 3.90 Å) and 4 Ba (1 at 4.09, 1 at 4.14 and 2 at 4.25 Å)", "Mg1": "2 Mg at 3.10 Å, 4 In at 3.13 Å and 6 Ba (4 at 3.90 and 2 at 4.04 Å)", "Mg2": "2 In at 3.08 Å, 1 Mg at 3.10 Å and 7 Ba at 3.72 to 4.09 Å [1 more Mg at 3.91 Å]", "In": "4 Mg (2 at 3.08 and 2 at 3.13 Å) and 5 Ba at 3.56 to 3.65 Å"}, "shortest_distances_of_other_pairs_Å": {"In–In": 3.83}, "lowest_mixture_of_other_formulas": [{"formula": "Ba2MgIn", "space_group": "Cmcm", "share_of_atoms": 0.773, "formation_energy_eV_per_atom": -0.375, "structure_is_from": "Alexandria"}, {"formula": "Ba6Mg23", "space_group": "Fm-3m", "share_of_atoms": 0.14, "formation_energy_eV_per_atom": -0.084, "structure_is_from": "the Materials Project"}, {"formula": "BaMgIn", "space_group": "P4/nmm", "share_of_atoms": 0.087, "formation_energy_eV_per_atom": -0.439, "structure_is_from": "Alexandria"}], "energy_above_that_mixture_meV_per_atom": 75}, "notes_on_the_results": {"notes": ["The magnetic order is undecided, since no order with opposed spins was tried. DFT often gives a metal weak moments that the real one lacks, so this one's may not be real."]}, "run_times": {"relaxation_and_ground_state": ["The learned potential PET-MAD, first guess at the structure, which DFT may not use (9 atoms): 19 s on 4 vCPUs (AMD EPYC).", "r²SCAN single point, 2 runs (9 atoms): 13 s (96 k-points, light settings) and 29 s (36 k-points, spin-polarised) on 4 vCPUs (AMD EPYC).", "r²SCAN single point, 2 runs (9 atoms, 96 k-points, spin-polarised, light settings): 14 to 20 s each on 16 vCPUs (AMD EPYC).", "r²SCAN relaxation, 4 runs (9 atoms): from 11 s (240 k-points, 2 steps) to 54 s (135 k-points, spin-polarised, 8 steps) on 16 vCPUs (AMD EPYC), summing to 2.1 min.", "r²SCAN single point with band energies (9 atoms, 240 k-points, bands at 180 k-points, spin-polarised): 42 s on 16 vCPUs (AMD EPYC).", "Together these used 59 vCPU-minutes."]}}